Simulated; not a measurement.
{"formula": "Zn2Ga6Sn", "space_group": "C2/m", "property": "orbital make-up of the electronic states", "method": {"name": "r²SCAN, with Löwdin's projections of the states", "program": "our DFT code", "known_error": "In our tests on 61 crystals, our DFT code and VASP agreed within 0.05 eV on a centre and 1 point on a share nine times in ten, but another choice of orbitals often changes a share by 10 to 60% of itself, and typically moves a centre by 0.1 eV, or by 0.3 for an early metal's d and 0.7 for a metal's p."}, "notes": ["Our DFT code projects the states on free atoms' orbitals, made orthogonal by Löwdin's method, and our own script averages over energy, so counts and shares are approximate.", "A shell's centre is the mean energy of the middle 80% of its filled states, over all its element's atoms, and its marks are the means around their 10% and 90% points. Its count includes its share of the bonds, so a formally empty shell has one too.", "In our tests against measurement (in arXiv:1505.05245 and arXiv:2007.11150), r²SCAN put the d states of Zn and Cd 1.6 to 3.2 eV too high.", "Energies are from the Fermi level, and states are counted down to −17 eV. A shell may have gaps between its marks, so its centre is a mean and needn't be a level. Weight in a distant band can pull a mark far out, and the centre too.", "Densities of states are of both spins, and are converged to about 5%, except beside narrow peaks and in dips. Those at the Fermi level are averaged over about 0.1 eV, so beside a steep edge they take in its tail.", "The rest of the states lies in shells that aren't named, such as most elements' outer s, or in no orbital, as between the atoms. Most metals' empty p shells aren't projected on, so their neighbours' counts and shares take in part of that weight.", "These states are calculated without spin–orbit coupling, which would split Sn 5p.", "The remaining notes are on the crystal's structure and ground state.", "r²SCAN puts grey tin, the reference for Sn, about 0.1 eV per atom too far below white tin, the metal (against the real difference in Mehl et al., arXiv:2010.07168). So a metal's formation energy can be about 0.1 eV too high for each Sn atom, as our fit to measured intermetallics also finds, with a wide scatter. That changes its energy above the hull only where elemental Sn is a competing phase."], "structure": {"cell": {"a": 4.218, "b": 12.578, "c": 6.494, "beta": 104.21}, "sites": [["Zn", "4g", 0, 0.1796, 0], ["Ga", "4i", 0.3072, 0, 0.134], ["Ga", "8j", 0.0736, 0.3203, 0.3151], ["Sn", "2c", 0, 0, 0.5]], "relaxed_in": "r²SCAN", "starting_structure": "a calculated one from the Alexandria database"}, "values": {"filled_shells": {"Zn 3d": {"electrons_per_atom": 9.9, "centre_eV": -7.85, "lower_mark_eV": -8.2, "upper_mark_eV": -7.4}, "Ga 4s": {"electrons_per_atom": 1.2, "centre_eV": -6.09, "lower_mark_eV": -10.1, "upper_mark_eV": -1.6}, "Ga 4p": {"electrons_per_atom": 2.2, "centre_eV": -3.93, "lower_mark_eV": -8.9, "upper_mark_eV": -0.7}, "Sn 5s": {"electrons_per_atom": 1.5, "centre_eV": -6.35, "lower_mark_eV": -9.9, "upper_mark_eV": -1.7}, "Sn 5p": {"electrons_per_atom": 2.1, "centre_eV": -3.13, "lower_mark_eV": -8.3, "upper_mark_eV": -0.5}}, "states_at_the_fermi_level_per_eV_per_atom": 0.34, "mean_states_per_eV_per_atom_in_ranges_from_the_fermi_level": {"−1.5 to 0 eV": 0.38, "−0.3 to 0 eV": 0.35, "0 to 0.3 eV": 0.32, "0 to 1.5 eV": 0.33}, "shares_at_the_fermi_level_percent": {"Ga 4p": 58, "Ga 4s": 16, "Sn 5p": 14, "Sn 5s": 2, "Zn 3d": 1, "the rest": 10}, "states_at_the_fermi_level_per_eV_per_atom_of_its_element": {"Zn 3d": 0.011, "Ga 4s": 0.081, "Ga 4p": 0.29, "Sn 5s": 0.066, "Sn 5p": 0.43}}, "ground_state": {"method": "r²SCAN", "program": "our DFT code", "energy_above_hull_meV_per_atom": 85, "magnetic_order": "none"}, "notes_on_the_results": {"notes": ["Within 1.5 eV of the Fermi level the density of states, per eV and atom and averaged over about 0.1 eV, is highest (0.42) at −1.25 eV. Within 1.5 eV of the Fermi level it is lowest (0.31) at +0.55 eV."]}, "run_times": {"this_property": ["Our DFT code, r²SCAN single point with density of states (9 atoms, 486 k-points, 3,179-point k-mesh for the density of states): 63 s on 16 vCPUs (AMD EPYC)."]}}